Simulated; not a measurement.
{"formula": "ScAg5Zn2", "space_group": "Amm2", "property": "orbital make-up of the electronic states", "method": {"name": "r²SCAN, with Löwdin's projections of the states", "program": "our DFT code", "known_error": "In our tests on 61 crystals, our DFT code and VASP agreed within 0.05 eV on a centre and 1 point on a share nine times in ten, but another choice of orbitals often changes a share by 10 to 60% of itself, and typically moves a centre by 0.1 eV, or by 0.3 for an early metal's d and 0.7 for a metal's p."}, "notes": ["Our DFT code projects the states on free atoms' orbitals, made orthogonal by Löwdin's method, and our own script averages over energy, so counts and shares are approximate.", "A shell's centre is the mean energy of the middle 80% of its filled states, over all its element's atoms, and its marks are the means around their 10% and 90% points. Its count includes its share of the bonds, so a formally empty shell has one too.", "In our tests against measurement (in arXiv:1505.05245 and arXiv:2007.11150), r²SCAN put the d states of Zn and Cd 1.6 to 3.2 eV too high.", "Energies are from the Fermi level, and states are counted down to −12 eV, or −17 for Sc 3d and Zn 3d. A shell may have gaps between its marks, so its centre is a mean and needn't be a level. Weight in a distant band can pull a mark far out, and the centre too.", "Densities of states are of both spins, and are converged to about 5%, except beside narrow peaks and in dips. Those at the Fermi level are averaged over about 0.1 eV, so beside a steep edge they take in its tail.", "The d shell of Sc is wide enough to take in part of the neighbours' states, so its weight in the filled states and at the Fermi level can be too high."], "caution": "Some of these results are doubtful; see the notes after them.", "structure": {"cell": {"a": 4.7, "b": 5.85, "c": 9.962}, "sites": [["Sc", "2a", 0, 0, 0], ["Ag", "2b", 0.5, 0, 0.3263], ["Ag", "4d", 0, 0.2422, 0.7489], ["Ag", "4e", 0.5, 0.2451, 0.5754], ["Zn", "2a", 0, 0, 0.4973], ["Zn", "2b", 0.5, 0, 0.8229]], "relaxed_in": "r²SCAN", "starting_structure": "a calculated one from the Open Quantum Materials Database"}, "values": {"filled_shells": {"Sc 3d": {"electrons_per_atom": 2.0, "centre_eV": -2.06, "lower_mark_eV": -6.0, "upper_mark_eV": -0.1}, "Ag 4d": {"electrons_per_atom": 9.8, "centre_eV": -5.14, "lower_mark_eV": -6.3, "upper_mark_eV": -4.0}, "Zn 3d": {"electrons_per_atom": 10.0, "centre_eV": -7.56, "lower_mark_eV": -7.7, "upper_mark_eV": -7.0}}, "states_at_the_fermi_level_per_eV_per_atom": 0.68, "mean_states_per_eV_per_atom_in_ranges_from_the_fermi_level": {"−1.5 to 0 eV": 0.36, "−0.3 to 0 eV": 0.51, "0 to 0.3 eV": 0.6, "0 to 1.5 eV": 0.49}, "shares_at_the_fermi_level_percent": {"Sc 3d": 40, "Ag 4d": 7, "the rest": 53}, "states_at_the_fermi_level_per_eV_per_atom_of_its_element": {"Sc 3d": 2.14, "Ag 4d": 0.078, "Zn 3d": 0.01}}, "ground_state": {"method": "r²SCAN", "program": "our DFT code", "energy_above_hull_meV_per_atom": 119, "magnetic_order": "none"}, "notes_on_the_results": {"notes": ["Within 1.5 eV of the Fermi level the density of states, per eV and atom and averaged over about 0.1 eV, is highest (0.69) at +0.05 eV. Within 1.5 eV of the Fermi level it is lowest (0.28) at −0.45 eV.", "The rest of the states lies in shells that aren't named, such as most elements' outer s, or in no orbital, as between the atoms. At the Fermi level it is so large that the named shells are a poor description. Most metals' empty p shells aren't projected on, so their neighbours' counts and shares take in part of that weight."]}, "run_times": {"this_property": ["Our DFT code, r²SCAN single point with density of states (8 atoms, 392 k-points, 2,366-point k-mesh for the density of states): 35 s on 16 vCPUs (AMD EPYC)."]}}